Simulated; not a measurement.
{"formula": "Mg3CrN4", "space_group": "Pmn2_1", "property": "phonon spectrum", "method": {"name": "harmonic phonons by finite displacements in r²SCAN", "program": "The DFT code for the forces and phonopy 4.13 for the interpolation, with our own scripts for the force constants and sums", "known_error": "In our tests of r²SCAN on insulators without moments, the highest optical frequency at Γ, without any longitudinal shift, was typically 1.3% from the measured one (91 crystals) and the entropy at 298 K 1.2% (62), with nine in ten within about 6 and 4%, but one soft polar mode was 30% too low."}, "notes": ["The force constants are from frozen waves at 8 distinct wavevectors, on a superlattice that is at least 10 Å across.", "The LO–TO splitting is from Born charges and ε∞ found by perturbation theory with r²SCAN.", "The optical frequencies at Γ are without the shift of the longitudinal modes.", "The sums over the modes are given whether or not the crystal survives to each temperature, and leave out anharmonicity and thermal expansion.", "An instability between the calculated wavevectors could be missed, as could a weak one to a uniform strain.", "The Debye temperature is that of a Debye spectrum with the same mean frequency, and can lie far from the usual one, which rests on the sound waves.", "The dispersion's lines are in the reciprocal axes of the conventional cell, and run from Γ up to the wave that doubles the primitive cell. A point with * is interpolated, which is least sure for the lowest branches, and can make a real mode imaginary. At ζ = 0 the longitudinal modes have their shift for that direction.", "Wavevectors q are in the reciprocal axes of the conventional cell.", "The remaining notes are on the crystal's structure and ground state.", "The gap in r²SCAN is typically 20 to 30% too narrow, by our tests."], "structure": {"cell": {"a": 6.556, "b": 5.678, "c": 5.147}, "sites": [["Mg", "2a", 0, 0.1525, 0], ["Mg", "4b", 0.247, 0.3282, 0.4983], ["Cr", "2a", 0, 0.8259, 0.4885], ["N", "2a", 0, 0.1176, 0.5916], ["N", "2a", 0, 0.8214, 0.1561], ["N", "4b", 0.2215, 0.6821, 0.5934]], "relaxed_in": "r²SCAN", "starting_structure": "a calculated one from the Alexandria database"}, "values": {"has_imaginary_modes": false, "highest_frequency_cm-1": 905, "optical_frequencies_at_gamma_cm-1": [169, 176, 195, 231, 231, 231, 232, 240, 279, 290, 300, 303, 312, 320, 343, 346, 356, 373, 375, 389, 403, 434, 453, 453, 459, 472, 476, 509, 537, 539, 548, 557, 563, 568, 569, 594, 600, 710, 742, 772, 784, 795, 804, 875, 878], "highest_longitudinal_frequency_at_gamma_cm-1": 905, "frequencies_at_zone_boundary_cm-1": {"q = (0, 1/2, 0)": [87, 120, 124, 148, 177, 185, 208, 220, 228, 233, 235, 270, 272, 294, 298, 319, 320, 321, 353, 356, 362, 379, 406, 408, 438, 445, 455, 459, 485, 493, 520, 524, 554, 554, 555, 557, 564, 593, 593, 597, 723, 762, 771, 776, 804, 874, 882, 895], "q = (0, 0, 1/2)": [115, 115, 120, 120, 161, 161, 162, 162, 209, 209, 232, 232, 285, 285, 297, 297, 297, 297, 354, 354, 395, 395, 425, 425, 456, 456, 465, 465, 487, 487, 527, 527, 554, 554, 561, 561, 579, 579, 600, 600, 750, 750, 770, 770, 839, 839, 899, 899], "q = (1/2, 0, 0)": [115, 115, 125, 125, 194, 194, 223, 223, 256, 256, 268, 268, 287, 287, 298, 298, 335, 335, 356, 356, 367, 367, 386, 386, 448, 448, 451, 451, 478, 478, 528, 528, 545, 545, 559, 559, 572, 572, 600, 600, 742, 742, 785, 785, 850, 850, 878, 878], "q = (1/2, 0, 1/2)": [121, 121, 155, 155, 166, 166, 168, 168, 218, 218, 244, 244, 273, 273, 311, 311, 321, 321, 344, 344, 386, 386, 389, 389, 448, 448, 476, 476, 485, 485, 517, 517, 551, 551, 565, 565, 575, 575, 615, 615, 752, 752, 773, 773, 839, 839, 898, 898], "q = (0, 1/2, 1/2)": [140, 140, 151, 151, 169, 169, 173, 173, 192, 192, 243, 243, 255, 255, 268, 268, 307, 307, 354, 354, 383, 383, 416, 416, 464, 464, 466, 466, 491, 491, 519, 519, 552, 552, 557, 557, 589, 589, 603, 603, 750, 750, 791, 791, 839, 839, 899, 899], "q = (1/2, 1/2, 1/2)": [142, 142, 158, 158, 169, 169, 208, 208, 226, 226, 233, 233, 259, 259, 271, 271, 322, 322, 347, 347, 362, 362, 400, 400, 465, 465, 469, 469, 494, 494, 517, 517, 545, 545, 562, 562, 570, 570, 600, 600, 789, 789, 793, 793, 820, 820, 899, 899], "q = (1/2, 1/2, 0)": [144, 144, 165, 165, 178, 178, 194, 194, 252, 252, 268, 268, 295, 295, 314, 314, 328, 328, 344, 344, 351, 351, 370, 370, 443, 443, 454, 454, 494, 494, 524, 524, 549, 549, 563, 563, 582, 582, 602, 602, 726, 726, 781, 781, 853, 853, 884, 884]}, "dispersion_cm-1": {"(ζ, 0, 0)": {"ζ = 0": [0, 0, 0, 169, 176, 195, 231, 231, 231, 232, 240, 279, 290, 300, 304, 312, 320, 343, 346, 373, 375, 389, 403, 410, 434, 453, 454, 459, 472, 476, 509, 537, 539, 548, 560, 563, 568, 569, 594, 601, 742, 772, 784, 795, 804, 868, 875, 878], "ζ = 1/4*": [56, 61, 105, 172, 181, 199, 202, 222, 236, 261, 267, 274, 280, 289, 297, 307, 327, 344, 355, 362, 375, 376, 396, 397, 437, 451, 453, 457, 473, 477, 517, 536, 542, 545, 560, 561, 570, 570, 597, 601, 741, 758, 775, 796, 825, 863, 876, 878], "ζ = 1/2": [115, 115, 125, 125, 194, 194, 223, 223, 256, 256, 268, 268, 287, 287, 298, 298, 335, 335, 356, 356, 367, 367, 386, 386, 448, 448, 451, 451, 478, 478, 528, 528, 545, 545, 559, 559, 572, 572, 600, 600, 742, 742, 785, 785, 850, 850, 878, 878]}, "(0, ζ, 0)": {"ζ = 0": [0, 0, 0, 169, 176, 195, 231, 231, 231, 232, 240, 279, 290, 300, 303, 312, 320, 343, 356, 357, 375, 389, 390, 412, 434, 453, 459, 462, 472, 476, 509, 539, 544, 555, 557, 563, 569, 591, 594, 600, 710, 742, 772, 784, 804, 875, 877, 899], "ζ = 1/4*": [58, 68, 120, 150, 190, 197, 202, 210, 227, 242, 242, 255, 288, 288, 301, 310, 330, 343, 352, 362, 372, 383, 399, 408, 436, 450, 456, 457, 477, 485, 512, 536, 547, 555, 556, 560, 568, 591, 594, 599, 716, 752, 771, 780, 804, 875, 879, 897], "ζ = 1/2": [87, 120, 124, 148, 177, 185, 208, 220, 228, 233, 235, 270, 272, 294, 298, 319, 320, 321, 353, 356, 362, 379, 406, 408, 438, 445, 455, 459, 485, 493, 520, 524, 554, 554, 555, 557, 564, 593, 593, 597, 723, 762, 771, 776, 804, 874, 882, 895]}, "(0, 0, ζ)": {"ζ = 0": [0, 0, 0, 169, 176, 195, 231, 231, 231, 232, 240, 279, 290, 300, 303, 312, 341, 343, 346, 356, 373, 383, 403, 431, 434, 453, 453, 460, 472, 476, 517, 537, 548, 552, 557, 563, 568, 571, 594, 600, 710, 742, 784, 795, 804, 864, 878, 905], "ζ = 1/4*": [72, 75, 126, 135, 173, 176, 182, 212, 216, 221, 222, 246, 269, 290, 308, 310, 319, 345, 348, 357, 373, 397, 411, 433, 443, 457, 461, 465, 479, 480, 522, 530, 549, 554, 559, 563, 572, 576, 596, 601, 722, 750, 775, 788, 818, 857, 885, 905], "ζ = 1/2": [115, 115, 120, 120, 161, 161, 162, 162, 209, 209, 232, 232, 285, 285, 297, 297, 297, 297, 354, 354, 395, 395, 425, 425, 456, 456, 465, 465, 487, 487, 527, 527, 554, 554, 561, 561, 579, 579, 600, 600, 750, 750, 770, 770, 839, 839, 899, 899]}}, "density_of_states": {"bin_width_cm-1": 50, "percent_of_modes": [0, 1, 5, 8, 8, 10, 7, 9, 4, 11, 7, 11, 3, 0, 3, 6, 3, 5, 0]}, "mean_frequency_cm-1": 442, "mean_frequency_by_element_cm-1": {"Mg": 316, "Cr": 413, "N": 543}, "debye_temperature_of_the_mean_frequency_K": 847, "widest_gap_cm-1": 95, "branch_groups": [{"branches": 30, "range_cm-1": [0, 496], "kinetic_energy_percent": {"Mg": 55, "N": 31, "Cr": 14}}, {"branches": 10, "range_cm-1": [509, 615], "kinetic_energy_percent": {"N": 84, "Mg": 13}}, {"branches": 8, "range_cm-1": [710, 905], "kinetic_energy_percent": {"N": 79, "Cr": 20}}], "zero_point_energy_meV_per_atom": 82.1, "vibrational_free_energy_meV_per_atom": {"50 K": 82, "100 K": 81, "200 K": 76, "298 K": 64, "600 K": -4, "1000 K": -149}, "vibrational_entropy_J_per_K_mol_atoms": {"50 K": 0.4, "100 K": 2.4, "200 K": 8.4, "298 K": 14.4, "600 K": 28.4, "1000 K": 40.3}, "isochoric_heat_capacity_J_per_K_mol_atoms": {"50 K": 1.3, "100 K": 5.1, "200 K": 12.6, "298 K": 17.1, "600 K": 22.4, "1000 K": 23.9}, "isochoric_specific_heat_at_298_K_J_per_g_K": 0.758, "mean_on_site_force_constant_N_per_m": {"Mg": 167, "Cr": 713, "N": 280}, "rms_displacement_along_one_axis_at_298_K_Å": {"Mg": 0.08, "Cr": 0.058, "N": 0.077}, "rms_displacement_along_one_axis_at_0_K_Å": {"Mg": 0.052, "Cr": 0.035, "N": 0.054}, "rms_displacement_by_axis_at_298_K_Å": {"Mg": {"a": 0.076, "b": 0.076, "c": 0.088}, "Cr": {"a": 0.057, "b": 0.056, "c": 0.061}, "N": {"a": 0.074, "b": 0.075, "c": 0.081}}}, "ground_state": {"method": "r²SCAN", "program": "dft", "energy_above_hull_meV_per_atom": 0, "magnetic_order": "none"}, "notes_on_the_results": {"notes": ["The zone's boundary is listed only where a wave doubles the cell. The softest mode there has 41% of its kinetic energy on Mg, 31% on N and 29% on Cr, and moves the atoms mostly along a."]}, "run_times": {"this_property": ["r²SCAN single point (16 atoms, 128 k-points): 27 s on 4 vCPUs (AMD EPYC).", "r²SCAN single point, 118 runs: from 8 s (16 atoms, 128 k-points) to 33 s (32 atoms, 64 k-points) on 16 vCPUs (AMD EPYC), summing to 42 min.", "r²SCAN DFPT permittivity and Born charges with their ground state (16 atoms, 72 k-points, further k-points of its own for the field's response): 14 s on 16 vCPUs (AMD EPYC).", "phonopy, phonon spectrum and thermal properties from given force constants (16 atoms): 3 s on 4 vCPUs (AMD EPYC).", "phonopy, phonon density of states from given force constants (16 atoms): 2 s on 4 vCPUs (AMD EPYC).", "phonopy, phonon dispersion from given force constants (16 atoms): 1 s on 4 vCPUs (AMD EPYC).", "Together these used 11 vCPU-hours."]}}